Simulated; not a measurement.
{"formula": "K2TeSe3", "space_group": "P2_1/c", "property": "Bader charges", "method": {"name": "r²SCAN+rVV10, with Bader's analysis of the density", "program": "our DFT code", "known_error": "In our tests on over 100 crystals, our DFT code's and VASP's mean charges of an element differed by 0.01 e in the median, and by about 0.3 e at most, in perchlorates, where our DFT code's match a calculation with all the electrons."}, "notes": ["Sites are numbered by element in the order of the structure's list, and are given only where an element's atoms differ by 0.05 e or more.", "A Bader charge is not an oxidation state: in a salt it's usually smaller, and in an alloy it also counts how the atoms share the space.", "Our own script averages the atoms' charges, and gives any maximum of the density on a bond between two like atoms of a non-metal or metalloid to those atoms.", "The values leave out spin–orbit coupling.", "The remaining notes are on the crystal's structure and ground state.", "The gap in r²SCAN+rVV10 is typically 20 to 30% too narrow, by our tests."], "values": {"mean_charges_e": {"K": 0.81, "Te": 0.8, "Se": -0.8}, "charges_of_unlike_sites_e": {"Se1": -0.86, "Se2": -0.8, "Se3": -0.76}, "mean_basin_volumes_Å3": {"K": 22.1, "Te": 31.6, "Se": 43.6}}, "structure": {"cell": {"a": 10.028, "b": 6.551, "c": 13.052, "beta": 105.22}, "sites": [["K", "4e", 0.0095, 0.2449, 0.1253], ["K", "4e", 0.3349, 0.2371, 0.4508], ["Te", "4e", 0.2868, 0.718, 0.1659], ["Se", "4e", 0.0278, 0.7424, 0.1319], ["Se", "4e", 0.3238, 0.7368, 0.4844], ["Se", "4e", 0.3441, 0.1513, 0.7032]], "relaxed_in": "r²SCAN+rVV10", "starting_structure": "a calculated one from the Materials Project"}, "ground_state": {"method": "r²SCAN+rVV10", "program": "our DFT code", "energy_above_hull_meV_per_atom": 8, "magnetic_order": "none"}, "run_times": {"this_property": ["Our DFT code, r²SCAN+rVV10 single point with Bader charges (24 atoms, 50 k-points): 29 s on 16 vCPUs (AMD EPYC)."]}}